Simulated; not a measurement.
{"formula": "K3Ga2(PO4)3", "space_group": "Pna2_1", "property": "Bader charges", "method": {"name": "r²SCAN, with Bader's analysis of the density", "program": "our DFT code", "known_error": "In our tests on over 100 crystals, our DFT code's and VASP's mean charges of an element differed by 0.01 e in the median, and by about 0.3 e at most, in perchlorates, where our DFT code's match a calculation with all the electrons."}, "notes": ["Sites are numbered by element in the order of the structure's list, and are given only where an element's atoms differ by 0.05 e or more.", "A Bader charge is not an oxidation state: in a salt it's usually smaller, and in an alloy it also counts how the atoms share the space.", "Our own script averages the atoms' charges, and gives any maximum of the density on a bond between two like atoms of a non-metal or metalloid to those atoms.", "The remaining notes are on the crystal's structure and ground state.", "The gap in r²SCAN is typically 20 to 30% too narrow, by our tests."], "structure": {"cell": {"a": 8.697, "b": 17.047, "c": 8.424}, "sites": [["K", "4a", 0.0084, 0.098, 0], ["K", "4a", 0.0478, 0.8527, 0.0281], ["K", "4a", 0.1804, 0.4902, 0.726], ["Ga", "4a", 0.1319, 0.3321, 0.1839], ["Ga", "4a", 0.1535, 0.6595, 0.197], ["P", "4a", 0.1517, 0.2853, 0.837], ["P", "4a", 0.2043, 0.6867, 0.8282], ["P", "4a", 0.2379, 0.9974, 0.7565], ["O", "4a", 0.0312, 0.29, 0.701], ["O", "4a", 0.0355, 0.6576, 0.8133], ["O", "4a", 0.0602, 0.2955, 0.9944], ["O", "4a", 0.0933, 0.0353, 0.6937], ["O", "4a", 0.1209, 0.556, 0.2319], ["O", "4a", 0.1822, 0.1333, 0.2509], ["O", "4a", 0.209, 0.1987, 0.8406], ["O", "4a", 0.2098, 0.7728, 0.7652], ["O", "4a", 0.219, 0.4268, 0.1438], ["O", "4a", 0.2214, 0.8435, 0.3134], ["O", "4a", 0.2318, 0.9715, 0.9276], ["O", "4a", 0.2366, 0.6931, 0.0091]], "relaxed_in": "r²SCAN", "starting_structure": "a measured one from the Crystallography Open Database"}, "values": {"mean_charges_e": {"K": 0.89, "Ga": 2.04, "P": 3.87, "O": -1.53}, "charges_of_unlike_sites_e": {"O1": -1.51, "O2": -1.51, "O3": -1.5, "O4": -1.58, "O5": -1.49, "O6": -1.57, "O7": -1.5, "O8": -1.51, "O9": -1.51, "O10": -1.57, "O11": -1.58, "O12": -1.52}, "mean_basin_volumes_Å3": {"K": 20.6, "Ga": 8.7, "P": 2.9, "O": 17.9}}, "ground_state": {"method": "r²SCAN", "program": "our DFT code", "energy_above_hull_meV_per_atom": 0, "magnetic_order": "none"}, "notes_on_the_results": {"notes": ["The basins leave out 3% of the cell, where the density is under 0.001 electrons per bohr³."]}, "run_times": {"this_property": ["Our DFT code, r²SCAN single point with Bader charges (80 atoms, 36 k-points): 83 s on 16 vCPUs (AMD EPYC)."]}}